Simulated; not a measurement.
{"formula": "LaY4As5", "space_group": "C2/m", "property": "band gap", "method": {"name": "HSE06, without phonons or spin–orbit coupling", "program": "dft", "known_error": "In our tests HSE06 closed several narrow gaps, of up to 0.3 eV, and an optical one of 0.75 eV. A zero can also be false where the real crystal has a lower symmetry."}, "structure": {"cell": {"a": 13.79, "b": 4.158, "c": 10.191, "beta": 119.48}, "sites": [["La", "2a", 0, 0, 0], ["Y", "4i", 0.2006, 0, 0.7958], ["Y", "4i", 0.4016, 0, 0.5998], ["As", "2c", 0, 0, 0.5], ["As", "4i", 0.2029, 0, 0.3075], ["As", "4i", 0.395, 0, 0.1044]], "relaxed_in": "r²SCAN+rVV10", "starting_structure": "a calculated one from the Alexandria database"}, "values": {"band_gap_eV": 0.0}, "ground_state": {"method": "r²SCAN+rVV10", "program": "dft", "energy_above_hull_meV_per_atom": 14, "band_gap_eV": 0.0, "magnetic_order": "none"}, "notes_on_the_results": {"notes": ["The valence and conduction bands overlap, by at least 0.40 eV."]}, "run_times": {"this_property": ["HSE06 single point with band energies (10 atoms, 81 k-points, bands at 3 k-points): 42 s on 16 vCPUs (AMD EPYC)."]}}